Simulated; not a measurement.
{"formula": "Li2ZnSiO4", "space_group": "Pmn2_1", "property": "dielectric response", "method": {"name": "r²SCAN perturbation theory, at 0 K", "program": "dft", "known_error": "In our tests against measurements, in r²SCAN, electronic permittivities of main-group and closed-shell compounds were typically 4% too high (65 crystals), and static ones under 20 were 4% off (85, mostly measured at room temperature)."}, "notes": ["The indices and the reflectance, at normal incidence, hold well below the gap and above the vibrations, and the polarisability is by Clausius and Mossotti's relation. A single permittivity is a mean over directions, and the single index and the reflectance follow from the mean electronic permittivity. The principal indices are listed lowest first, and the birefringence is their spread.", "Tensors have x along a and y in the plane of a and b, and a Born tensor is that of the atom at its site's listed position, with a row for each direction of the field. An element's sites are numbered in the structure's order.", "The listed frequencies are harmonic, at Γ and transverse, with each degenerate set given once. Stability away from Γ wasn't calculated.", "The static permittivity is for a cell that keeps its shape, so it leaves out any part from a piezoelectric strain.", "The remaining notes are on the crystal's structure and ground state.", "The gap in r²SCAN is typically 20 to 30% too narrow, by our tests."], "structure": {"cell": {"a": 6.073, "b": 5.366, "c": 4.938}, "sites": [["Li", "4b", 0.2485, 0.1672, 0], ["Zn", "2a", 0, 0.3391, 0.4978], ["Si", "2a", 0, 0.6723, 0.9934], ["O", "2a", 0, 0.3826, 0.0996], ["O", "2a", 0, 0.6738, 0.6625], ["O", "4b", 0.22, 0.8187, 0.1031]], "relaxed_in": "r²SCAN", "starting_structure": "a calculated one from the Materials Cloud three-dimensional crystals database, as copied in the data set Massive Atomic Diversity"}, "values": {"static_permittivity": 6.22, "electronic_permittivity": 2.86, "ionic_permittivity": 3.35, "refractive_index": 1.69, "principal_refractive_indices": [1.652, 1.702, 1.719], "birefringence": 0.067, "reflectance_below_the_gap": 0.066, "electronic_polarisability_Å3_per_formula_unit": 7.36, "static_permittivity_tensor": [[6.43, 0, 0], [0, 5.5, 0], [0, 0, 6.72]], "electronic_permittivity_tensor": [[2.96, 0, 0], [0, 2.73, 0], [0, 0, 2.9]], "born_charges_e": [{"site": "Li", "mean": 1.03, "tensor": [[0.94, 0.02, 0], [0.03, 1.13, -0.01], [0.01, 0.06, 1.04]]}, {"site": "Zn", "mean": 2.01, "tensor": [[2.24, 0, 0], [0, 1.69, -0.02], [0, 0.17, 2.1]]}, {"site": "Si", "mean": 2.92, "tensor": [[3.24, 0, 0], [0, 2.53, 0.12], [0, -0.35, 2.98]]}, {"site": "O1", "mean": -1.73, "tensor": [[-1.43, 0, 0], [0, -1.83, 0.26], [0, 0.4, -1.94]]}, {"site": "O2", "mean": -1.73, "tensor": [[-1.4, 0, 0], [0, -1.52, -0.21], [0, -0.12, -2.28]]}, {"site": "O3", "mean": -1.76, "tensor": [[-2.26, -0.19, -0.15], [-0.13, -1.56, -0.17], [-0.11, -0.07, -1.47]]}], "infrared_active_frequencies_cm-1": [135, 148, 201, 204, 211, 237, 262, 314, 368, 370, 373, 411, 418, 418, 432, 437, 463, 467, 478, 498, 501, 503, 516, 528, 533, 541, 583, 603, 824, 836, 870, 880, 892, 899, 926], "permittivity_that_each_adds": [0.0, 0.0, 0.26, 0.08, 0.13, 0.26, 0.03, 0.0, 0.02, 0.01, 0.01, 0.25, 0.45, 0.01, 0.11, 0.0, 0.1, 0.14, 0.02, 0.0, 0.14, 0.45, 0.13, 0.12, 0.02, 0.03, 0.03, 0.0, 0.0, 0.0, 0.23, 0.05, 0.13, 0.04, 0.07], "other_optical_frequencies_cm-1": [112, 198, 282, 325, 397, 417, 456, 464, 558, 897], "highest_polar_longitudinal_frequency_cm-1": 993}, "ground_state": {"method": "r²SCAN", "program": "dft", "energy_above_hull_meV_per_atom": 0, "magnetic_order": "none"}, "notes_on_the_results": {"notes": ["Of the 3.35 that the ions add to the mean permittivity, 0.45 comes from the vibration at 418 cm⁻¹ (kinetic energy 85% Li and 11% O) and 0.45 from that at 503 cm⁻¹ (74% Li and 26% O). The lowest vibration that adds 0.1 or more is at 201 cm⁻¹ (44% O, 42% Zn and 11% Li), and adds 0.26. The polar vibrations' mean frequency, weighted by what each adds and taken over inverse squares, is 353 cm⁻¹.", "The lowest optical vibration's kinetic energy is 72% Zn and 19% O, and the highest one's 58% O and 41% Si."]}, "run_times": {"this_property": ["r²SCAN DFPT Γ-point phonons, permittivity and Born charges with their ground state (16 atoms, 72 k-points, further k-points of its own for the field's response): 37 s on 16 vCPUs (AMD EPYC)."]}}